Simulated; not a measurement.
{"formula": "Co2InSnO6", "space_group": "R3", "property": "phonon spectrum", "method": {"name": "harmonic phonons by finite displacements in r²SCAN+U", "program": "The DFT code for the forces and phonopy 4.13 for the interpolation, with our own scripts for the force constants and sums", "known_error": "In our tests of r²SCAN on magnetic insulators, mostly with a U, the highest optical frequency at Γ, without any longitudinal shift, was typically 1% from the measured one and at worst 35% (17 crystals), and the entropy, which lacks the spins' part, up to 22% too low (4)."}, "notes": ["The force constants are from frozen waves at 4 distinct wavevectors, on a superlattice that is at least 10 Å across.", "The LO–TO splitting is from Born charges and ε∞ found by perturbation theory with PBEsol+U, on the crystal as relaxed in PBEsol+U, with a U of 3.32 eV on Co, so the longitudinal modes and the highest frequency are less sure than the rest.", "The sums over the modes are given whether or not the crystal survives to each temperature, and leave out anharmonicity, thermal expansion and the spins' part.", "An instability between the calculated wavevectors could be missed, as could a weak one to a uniform strain.", "The Debye temperature is that of a Debye spectrum with the same mean frequency, and can lie far from the usual one, which rests on the sound waves.", "The dispersion's lines are in the reciprocal axes of the conventional cell, and run from Γ up to the wave that doubles the primitive cell. A point with * is interpolated, which is least sure for the lowest branches, and can make a real mode imaginary. At ζ = 0 the longitudinal modes have their shift for that direction.", "Wavevectors q are in the reciprocal axes of the conventional cell.", "The values leave out spin–orbit coupling.", "The remaining notes are on the crystal's structure and ground state.", "In our tests on oxides, the gap in r²SCAN with a U missed measured ones by 0.5 eV on average, and was about as often too wide as too narrow.", "r²SCAN+U can choose the wrong magnetic order, or give one to a crystal that really has none."], "values": {"has_imaginary_modes": false, "highest_frequency_cm-1": 660, "optical_frequencies_at_gamma_cm-1": [150, 188, 188, 211, 220, 220, 234, 278, 278, 331, 331, 368, 368, 399, 422, 445, 445, 491, 491, 517, 542, 542, 549, 565, 632, 632, 659], "frequencies_at_zone_boundary_cm-1": {"q = (0, 0, 3/2)": [101, 101, 131, 131, 131, 168, 208, 237, 237, 250, 281, 281, 343, 343, 366, 366, 404, 413, 445, 445, 484, 484, 537, 570, 575, 575, 608, 608, 654, 658], "q = (0, 1/2, 1)": [104, 117, 127, 135, 146, 192, 195, 204, 211, 244, 280, 293, 330, 353, 357, 383, 389, 398, 440, 473, 501, 510, 514, 534, 573, 590, 604, 620, 649, 650], "q = (1/2, 0, 1/2)": [111, 114, 118, 128, 157, 167, 206, 220, 226, 238, 274, 287, 329, 333, 358, 375, 396, 413, 450, 478, 484, 499, 516, 526, 562, 577, 609, 629, 658, 659]}, "dispersion_cm-1": {"(ζ, 0, 0)": {"ζ = 0": [0, 0, 0, 150, 188, 191, 211, 220, 222, 234, 278, 292, 331, 341, 368, 372, 399, 422, 445, 445, 491, 517, 528, 542, 549, 565, 599, 632, 649, 659], "ζ = 3/4*": [92, 100, 127, 143, 159, 167, 204, 213, 227, 242, 282, 291, 338, 340, 362, 373, 395, 406, 448, 464, 486, 503, 520, 553, 570, 575, 607, 618, 651, 658], "ζ = 3/2": [104, 117, 127, 135, 146, 192, 195, 204, 211, 244, 280, 293, 330, 353, 357, 383, 389, 398, 440, 473, 501, 510, 514, 534, 573, 590, 604, 620, 649, 650]}, "(ζ, ζ, 0)": {"ζ = 0": [0, 0, 0, 150, 188, 191, 211, 220, 222, 234, 278, 292, 331, 341, 368, 372, 399, 422, 445, 445, 491, 517, 528, 542, 549, 565, 599, 632, 649, 659], "ζ = 1/3*": [112, 118, 122, 134, 159, 161, 200, 203, 223, 253, 278, 286, 332, 340, 359, 378, 394, 404, 442, 475, 493, 506, 514, 529, 566, 583, 610, 624, 652, 657], "ζ = 1/2": [104, 117, 127, 135, 146, 192, 195, 204, 211, 244, 280, 293, 330, 353, 357, 383, 389, 398, 440, 473, 501, 510, 514, 534, 573, 590, 604, 620, 649, 650]}, "(0, 0, ζ)": {"ζ = 0": [0, 0, 0, 151, 188, 188, 220, 220, 225, 278, 278, 284, 331, 331, 368, 368, 404, 422, 445, 445, 491, 491, 536, 542, 542, 562, 630, 632, 632, 659], "ζ = 3/4*": [58, 62, 103, 147, 160, 167, 218, 227, 233, 270, 276, 284, 330, 340, 366, 372, 404, 418, 438, 454, 486, 488, 536, 554, 557, 566, 619, 627, 640, 660], "ζ = 3/2": [101, 101, 131, 131, 131, 168, 208, 237, 237, 250, 281, 281, 343, 343, 366, 366, 404, 413, 445, 445, 484, 484, 537, 570, 575, 575, 608, 608, 654, 658]}}, "density_of_states": {"bin_width_cm-1": 40, "percent_of_modes": [0, 1, 5, 9, 6, 10, 3, 5, 8, 9, 3, 7, 9, 4, 7, 7, 7]}, "mean_frequency_cm-1": 370, "mean_frequency_by_element_cm-1": {"Co": 268, "In": 173, "Sn": 211, "O": 463}, "debye_temperature_of_the_mean_frequency_K": 709, "widest_gap_cm-1": 30, "branch_groups": [{"branches": 12, "range_cm-1": [0, 297], "kinetic_energy_percent": {"Co": 35, "In": 23, "Sn": 21, "O": 20}}, {"branches": 6, "range_cm-1": [327, 422], "kinetic_energy_percent": {"O": 76, "Co": 17}}, {"branches": 8, "range_cm-1": [438, 590], "kinetic_energy_percent": {"O": 91}}, {"branches": 4, "range_cm-1": [599, 660], "kinetic_energy_percent": {"O": 94}}], "zero_point_energy_meV_per_atom": 68.8, "vibrational_free_energy_meV_per_atom": {"50 K": 69, "100 K": 68, "200 K": 60, "298 K": 45, "600 K": -35, "1000 K": -197}, "vibrational_entropy_J_per_K_mol_atoms": {"50 K": 0.8, "100 K": 3.7, "200 K": 10.9, "298 K": 17.6, "600 K": 32.5, "1000 K": 44.6}, "isochoric_heat_capacity_J_per_K_mol_atoms": {"50 K": 2.1, "100 K": 6.7, "200 K": 14.5, "298 K": 18.8, "600 K": 23.1, "1000 K": 24.2}, "isochoric_specific_heat_at_298_K_J_per_g_K": 0.421, "mean_on_site_force_constant_N_per_m": {"Co": 304, "In": 261, "Sn": 413, "O": 220}, "rms_displacement_along_one_axis_at_298_K_Å": {"Co": 0.062, "In": 0.062, "Sn": 0.057, "O": 0.071}, "rms_displacement_along_one_axis_at_0_K_Å": {"Co": 0.037, "In": 0.032, "Sn": 0.03, "O": 0.052}, "rms_displacement_by_axis_at_298_K_Å": {"Co": {"c": 0.068, "perpendicular to c": 0.059}, "In": {"c": 0.065, "perpendicular to c": 0.061}, "Sn": {"c": 0.061, "perpendicular to c": 0.054}, "O": {"c": 0.075, "perpendicular to c": 0.068}}}, "structure": {"cell": {"a": 5.193, "c": 14.027}, "sites": [["Co", "3a", 0, 0, 0], ["Co", "3a", 0, 0, 0.4822], ["In", "3a", 0, 0, 0.2063], ["Sn", "3a", 0, 0, 0.6926], ["O", "9b", 0.0038, 0.2955, 0.0868], ["O", "9b", 0.0077, 0.6273, 0.2619]], "relaxed_in": "r²SCAN+U (U = 2.3 eV on Co)", "starting_structure": "a calculated one from the Alexandria database"}, "ground_state": {"method": "r²SCAN+U", "program": "dft", "energy_above_hull_meV_per_atom": 62, "magnetic_order": "ferromagnetic"}, "notes_on_the_results": {"notes": ["The optical frequencies at Γ are without the shift of the longitudinal modes, which takes none above the highest.", "The zone's boundary is listed only where a wave doubles the cell. The softest mode there has 46% of its kinetic energy on Sn, 26% on Co and 21% on O, and moves the atoms mostly perpendicular to c. Sn moves furthest.", "The forces are those of its calculated ferromagnetic order at 0 K."]}, "run_times": {"this_property": ["r²SCAN+U single point (10 atoms, 6×6×6 k-mesh, spin-polarised): 23 s on 4 vCPUs (Intel Xeon).", "r²SCAN+U single point, 92 runs (spin-polarised): from 12 s (10 atoms, 6×6×6 k-mesh) to 98 s (20 atoms, 108 k-points) on 16 vCPUs, summing to 56 min.", "PBEsol+U single point, 5 runs (10 atoms, spin-polarised): from 7 s (4×4×4 k-mesh, light settings) to 38 s (7×7×7 k-mesh) on 4 vCPUs, summing to 1.9 min.", "PBEsol+U search for the lowest filling of the orbitals, 2 runs (10 atoms, spin-polarised, light settings): 8 s (3×3×3 k-mesh) and 21 s (25 k-points) on 4 vCPUs (Intel Xeon).", "PBEsol+U relaxation (10 atoms, 98 k-points, spin-polarised, 8 steps): 49 s on 4 vCPUs (Intel Xeon).", "PBEsol+U single point with band energies, 2 runs (10 atoms, 7×7×7 k-mesh, spin-polarised): 50 s (bands at 25 k-points) and 72 s (bands at 92 k-points) on 4 vCPUs (Intel Xeon).", "PBEsol+U DFPT permittivity and Born charges with their ground state (10 atoms, 162 k-points, 648-point k-mesh for the field's response in a reduced basis, 1,944-point k-mesh for the sum of the electric susceptibility, spin-polarised): 5.0 min on 16 vCPUs (Intel Xeon).", "phonopy, phonon spectrum and thermal properties from given force constants (10 atoms): 6 s on 4 vCPUs (AMD EPYC).", "phonopy, phonon density of states from given force constants (10 atoms): 3 s on 4 vCPUs (AMD EPYC).", "phonopy, phonon dispersion from given force constants (10 atoms): 2 s on 4 vCPUs (AMD EPYC).", "Together these used 17 vCPU-hours."]}}